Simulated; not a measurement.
{"formula": "BaMgF4", "space_group": "Cmc2_1", "property": "dielectric response", "method": {"name": "r²SCAN perturbation theory, at 0 K", "program": "our DFT code", "known_error": "In our tests against measurements, in r²SCAN, electronic permittivities of main-group and closed-shell compounds were typically 4% too high (65 crystals), and static ones under 20 were 4% off (85, mostly measured at room temperature)."}, "notes": ["The indices and the reflectance, at normal incidence, hold well below the gap and above the vibrations, and the polarisability is by Clausius and Mossotti's relation. A single permittivity is a mean over directions, and the single index and the reflectance follow from the mean electronic permittivity. The principal indices are listed lowest first, and the birefringence is their spread.", "Tensors have x along a and y in the plane of a and b, and a Born tensor is that of the atom at its site's listed position, with a row for each direction of the field. An element's sites are numbered in the structure's order.", "The listed frequencies are harmonic, at Γ and transverse, with each degenerate set given once. Stability away from Γ wasn't calculated.", "The static permittivity is for a cell that keeps its shape, so it leaves out any part from a piezoelectric strain.", "The remaining notes are on the crystal's structure and ground state.", "The gap of a halide in r²SCAN is typically 25 to 35% too narrow, by our tests."], "structure": {"cell": {"a": 4.124, "b": 14.477, "c": 5.819}, "sites": [["Ba", "4a", 0, 0.148, 0], ["Mg", "4a", 0, 0.4141, 0.0366], ["F", "4a", 0, 0.079, 0.5453], ["F", "4a", 0, 0.3039, 0.2337], ["F", "4a", 0, 0.333, 0.772], ["F", "4a", 0, 0.4753, 0.3462]], "relaxed_in": "r²SCAN", "starting_structure": "a measured one from the Crystallography Open Database"}, "values": {"static_permittivity": 10.6, "electronic_permittivity": 2.23, "ionic_permittivity": 8.34, "refractive_index": 1.49, "principal_refractive_indices": [1.476, 1.496, 1.504], "birefringence": 0.028, "reflectance_below_the_gap": 0.039, "electronic_polarisability_Å3_per_formula_unit": 6.02, "static_permittivity_tensor": [[8.01, 0, 0], [0, 15.4, 0], [0, 0, 8.28]], "electronic_permittivity_tensor": [[2.26, 0, 0], [0, 2.18, 0], [0, 0, 2.24]], "born_charges_e": [{"site": "Ba", "mean": 2.62, "tensor": [[2.83, 0, 0], [0, 2.41, 0.16], [0, 0.15, 2.63]]}, {"site": "Mg", "mean": 2.01, "tensor": [[2.0, 0, 0], [0, 1.97, -0.07], [0, 0.01, 2.07]]}, {"site": "F1", "mean": -1.13, "tensor": [[-1.28, 0, 0], [0, -0.95, -0.1], [0, -0.07, -1.15]]}, {"site": "F2", "mean": -1.2, "tensor": [[-1.2, 0, 0], [0, -1.22, -0.18], [0, -0.22, -1.18]]}, {"site": "F3", "mean": -1.19, "tensor": [[-1.3, 0, 0], [0, -0.99, 0.01], [0, 0.02, -1.28]]}, {"site": "F4", "mean": -1.11, "tensor": [[-1.04, 0, 0], [0, -1.21, -0.08], [0, -0.09, -1.09]]}], "infrared_active_frequencies_cm-1": [55, 78, 95, 108, 135, 158, 158, 174, 193, 204, 207, 215, 257, 260, 270, 296, 303, 307, 334, 357, 359, 369, 431, 467, 485, 510, 515], "permittivity_that_each_adds": [3.21, 0.45, 0.15, 0.61, 0.66, 0.15, 0.79, 0.15, 0.01, 0.03, 0.08, 0.2, 0.0, 0.54, 0.44, 0.06, 0.07, 0.06, 0.04, 0.15, 0.1, 0.08, 0.08, 0.0, 0.09, 0.06, 0.09], "other_optical_frequencies_cm-1": [84, 188, 202, 226, 276, 358], "highest_polar_longitudinal_frequency_cm-1": 568}, "measured": ["Measured: refractive index 1.4674 (single crystal, greatest principal value).", "Measured: refractive index 1.4508 (single crystal, at 532 nm, least principal value, 298 K).", "Measured: refractive index 1.467 (at 530 nm, middle principal value).", "Measured on BaMgF4 (Cmc21): static permittivity 10 (film)."], "ground_state": {"method": "r²SCAN", "program": "our DFT code", "energy_above_hull_meV_per_atom": 4, "magnetic_order": "none"}, "repeats": [{"of": "the dielectric response", "report": ["VASP calculated the response to a field from finite fields, and the vibrations at Γ from displacements in r²SCAN, for the crystal as our DFT code relaxed it.", "Electronic permittivity ε∞, with the ions held: 2.25 along a, 2.17 along b and 2.23 along c, with a mean of 2.22. Well below the gap and above the vibrations, the mean gives a refractive index of 1.488, and the birefringence is 0.028.", "Born charges in e, as means over directions: Ba +2.62 (principal values +2.33, +2.69 and +2.83), Mg +2.02, F1 −1.13 (principal values −1.28, −1.18 and −0.92), F2 −1.20 (principal values −1.41, −1.21 and −0.99), F3 −1.19 (principal values −1.30, −1.28 and −0.99), F4 −1.12. For a shift and a field along c they are +2.62, +2.08, −1.15, −1.19, −1.28 and −1.08.", "Static permittivity, with the ions free and the cell held: 8.06 along a, 15.1 along b and 8.21 along c, with a mean of 10.5. Of the 8.24 that the ions add to the mean, 3.11 comes from the vibration at 56 cm⁻¹ (kinetic energy 58% Ba and 37% F), 0.78 from that at 159 cm⁻¹ (65% F and 26% Ba) and 0.67 from that at 135 cm⁻¹ (53% F, 32% Ba and 15% Mg). The polar vibrations' mean frequency, weighted by what each adds and taken over inverse squares, is 82 cm⁻¹.", "Optical vibrations at Γ, without the longitudinal shift, run from 56 to 515 cm⁻¹, and number 33. The lowest one's kinetic energy is 58% Ba and 37% F, and the highest one's 66% F and 34% Mg. With the field that a long polar wave brings, the highest frequency in any direction is 570 cm⁻¹, and that vibration's kinetic energy is 51% Mg and 49% F.", "VASP's response to a field is on a fixed k-mesh, and unlike our DFT code's has no test of its own error. We set its finite fields up to 2.5 times as strong as those from which VASP warns of tunnelling."]}], "notes_on_the_results": {"notes": ["Of the 8.34 that the ions add to the mean permittivity, 3.21 comes from the vibration at 55 cm⁻¹ (kinetic energy 58% Ba and 38% F) and 0.79 from that at 158 cm⁻¹ (65% F and 26% Ba). The polar vibrations' mean frequency, weighted by what each adds and taken over inverse squares, is 80 cm⁻¹.", "The lowest optical vibration's kinetic energy is 58% Ba and 38% F, and the highest one's 66% F and 34% Mg."]}, "run_times": {"this_property": ["Our DFT code, r²SCAN DFPT Γ-point phonons, permittivity and Born charges with their ground state (12 atoms, 48 k-points, further k-points of its own for the field's response): 18 s on 16 vCPUs (AMD EPYC)."]}}